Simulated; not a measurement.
{"formula": "CoTa2O6", "space_group": "P4_2/mnm", "property": "a calculation that gave no result", "of": {"calculation": "magnetocrystalline anisotropy", "settings": {"functional": "r2SCAN", "self-consistent": false}}, "method": {"name": "magnetocrystalline anisotropy, for the crystal as relaxed in r²SCAN+U (U = 2.3 eV on Co)", "program": "dft"}, "notes": ["The remaining notes are on the crystal's structure and ground state.", "In our tests on oxides, the gap in r²SCAN with a U missed measured ones by 0.5 eV on average, and was about as often too wide as too narrow.", "r²SCAN+U can choose the wrong magnetic order, or give one to a crystal that really has none."], "structure": {"cell": {"a": 4.749, "c": 9.162}, "sites": [["Co", "2a", 0, 0, 0], ["Ta", "4e", 0, 0, 0.331], ["O", "4f", 0.3113, 0.3113, 0], ["O", "8j", 0.2954, 0.2954, 0.3231]], "relaxed_in": "r²SCAN+U (U = 2.3 eV on Co)", "starting_structure": "a measured one from the Crystallography Open Database"}, "ground_state": {"method": "r²SCAN+U", "program": "dft", "energy_above_hull_meV_per_atom": 0, "magnetic_order": "antiferromagnetic"}, "notes_on_the_results": {"notes": ["The anisotropy is not settled, since the spins' response to spin–orbit coupling comes out unstable. An unstable response may be the method's fault, or the calculated collinear order may be no minimum."]}, "run_times": {"this_calculation": ["r²SCAN single point with force-theorem magnetic anisotropy, stopped by an error, 3 runs (36 atoms, 45 k-points, spin-polarised): 94 s to 7.5 min each on 16 vCPUs, summing to 11 min."]}}